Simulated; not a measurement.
{"step": "SiCl2F* → SiCl2* + F*", "face": "NiSi(010)", "about": "Part of a network of reactions for the thermal atomic layer deposition of NiSi on itself. The slab was cut from the crystal at rev-vdW-DF2's lattice (a = 5.156, b = 3.364, c = 5.600 Å), and is 6.7 Å thick, with its lowest 40% of atoms held and Ni and Si outermost. In rev-vdW-DF2 its surface energy is 16% above that of the lowest face that was tried, (111), at chemical potentials midway between those of the film's equilibria with its two neighbouring solids. In rev-vdW-DF2's tests of this slab with Cl, CO and an adatom, a finer k-mesh than the energies' moved an energy of adsorption by up to 0.01 eV (0.9%), a wider cell (where the site was the same) by 0.05 eV (3.9%), and more held layers by 0.03 eV (2.3%), where the percentages are of those energies' mean size. Large adsorbates in the wide cell also shift the top atoms sideways, by up to 0.5 Å, which those tests don't cover. ", "method": "Plane-wave PAW DFT in our DFT code. rev-vdW-DF2 made the structures and vibrations, from starts that learned potentials proposed, and r²SCAN+rVV10, optB88-vdW and RPBE are single points on those structures. optB88-vdW is close kin to rev-vdW-DF2, so their agreement shows little, and RPBE has no dispersion, so it binds large fragments too weakly. A star marks what is adsorbed. Each fragment is alone in its cell on a clean face, where a film that grows is crowded and rough. Energies are electronic, with no zero-point energy unless they say so. The slab is Ni40Si40, with its lowest 32 atoms held, in a cell of 1.16 nm² by 22.5 Å, with a dipole correction. Its k-mesh is 2×2 shifted for structures and 3×3 shifted for energies, which are extrapolated from a Gaussian smearing of 0.2 eV. Each energy had a search for lower electronic states. rev-vdW-DF2's also tested for a magnet, and the other methods have spin only where it found one. Wavenumbers are with the slab held still, so by the reduced mass the stretch of a bond to one of its atoms is too low, by up to about half where that atom is much the lighter. Reactants and products are each at their lowest found, and apart, from runs that aren't among those timed here. Atoms count as bonded within 1.22 times the sum of their covalent radii plus 0.1 Å, and hollows of different stacking aren't told apart.", "search": "The learned potential PET-MAD began 18 scans and 40 guesses with the bonds half made, and refined the lowest, which it also tried at 24 other places. Another learned potential climbed from 32 copies of the lowest tops. DFT tried 3 of the lowest paths, and a lower one may exist. Moves between sites and conformers are taken to be faster than the step. One calculator jumped between all these structures, which is the likely cause of any warning on its trajectory's energy.", "known_errors": ["Against 15 barriers of small molecules on Ru, Rh, Ir and NiAl, derived from measurements (three are those of functionals that match molecular beams, one of them RPBE), the mean absolute error was 0.41 eV (46% of the mean size) in rev-vdW-DF2, 0.50 (55%) in r²SCAN+rVV10, 0.35 (39%) in optB88-vdW and 0.16 (18%) in RPBE. On average rev-vdW-DF2 put the 7 from the gas 0.56 eV (77%) too low, the 5 splittings on the surface 0.29 eV (31%) too low and the 3 recombinations 0.28 eV (22%) too high. In rev-vdW-DF2, 29 differences between them of over 0.2 eV (0.87 on average) were 58% off, and 86% had the right sign. So rev-vdW-DF2 missed our pass mark (0.2 eV and 25%, with differences under 50% off and 85% right in sign). RPBE met it. Trends between faces are barely tested. No measured case had a halogen, a precursor or a large ligand, or was on Mo or a silicide.", "A random 162 steps were searched again on PET-MAD alone, about three times as hard and from another seed. In rev-vdW-DF2 its top was over 0.1 eV lower (about 14% of a typical barrier) in 24, and that much higher in 11. Only 10 of the lower ones were converged saddles that lead to the products, and those were at most 0.5 eV lower.", "As a test of the program alone, VASP made r²SCAN+rVV10 single points on the same structures for 1099 steps of smaller fragments without spin. Its barriers differed from our DFT code's by a mean 0.004 eV (0.6% of their mean size), and by at most 0.03."], "outcome": "The top is a saddle that was converged on DFT's forces, with a negative curvature along its mode. DFT relaxations from its two sides gave the structures before and after it. Those could stop at 0.05 eV/Å, so either may be a shelf and no true minimum.", "top_above_the_reactants_eV": {"rev-vdW-DF2": 0.44, "r²SCAN+rVV10": 0.53, "optB88-vdW": 0.44, "RPBE": 0.36, "range": "0.17 eV, 38% of their mean size (0.09 eV without RPBE)"}, "reaction_energy_eV": {"rev-vdW-DF2": -0.6, "r²SCAN+rVV10": -0.76, "optB88-vdW": -0.55, "RPBE": -0.6, "range": "0.21 eV, 33% of their mean size (0.21 eV without RPBE)", "signs": "agree"}, "rates": {"about": "By transition-state theory, at kT/h over the highest in free energy of the top and the two sides, with no tunnelling, diffusion or count of equivalent paths. Where two fragments meet, a constant is per site, and is to be multiplied by both coverages. The adsorbate's atoms vibrate harmonically on a rigid slab, with imaginary modes and those under 50 cm⁻¹ raised to that, which understates the entropy of what is loosely bound.", "°C": [200, 300, 400], "forward": {"rev-vdW-DF2_zero_point_change_to_the_top_eV": -0.03, "rev-vdW-DF2_prefactor_over_the_top_at_300_°C_per_s": "3.0e+12", "log10_rate_constant_per_s": {"rev-vdW-DF2": [8.0, 8.8, 9.4], "r²SCAN+rVV10": [7.1, 8.0, 8.7], "optB88-vdW": [8.0, 8.8, 9.4], "RPBE": [8.9, 9.5, 10.0], "range": [1.8, 1.5, 1.3], "range_without_RPBE": [0.9, 0.8, 0.7]}}, "backward": {"rev-vdW-DF2_zero_point_change_to_the_top_eV": -0.01, "rev-vdW-DF2_prefactor_over_the_top_at_300_°C_per_s": "5.3e+12", "log10_rate_constant_per_s": {"rev-vdW-DF2": [1.7, 3.7, 5.0], "r²SCAN+rVV10": [-0.9, 1.5, 3.2], "optB88-vdW": [2.2, 4.1, 5.4], "RPBE": [2.6, 4.4, 5.6], "range": [3.5, 2.9, 2.4], "range_without_RPBE": [3.1, 2.6, 2.2]}}}, "in_rev-vdW-DF2": {"apart": {"SiCl2F*": "Si to 1 Si; Cl to 1 Ni", "SiCl2*": "Cl to 1 Ni; Si to 2 Si", "F*": "F to 1 Si"}, "along_the_path": {"before": {"eV_against_the_top_on_the_structures_mesh": -0.13, "parting_F1–Si2_Å": 1.86, "bonded": "F to 1 Si; Si to 1 Ni"}, "top": {"eV_against_the_top_on_the_structures_mesh": 0.0, "parting_F1–Si2_Å": 2.91, "bonded": "F to 1 Si; Si to 1 Ni"}, "after": {"eV_against_the_top_on_the_structures_mesh": -0.37, "parting_F1–Si2_Å": 4.09, "bonded": "F to 1 Si; Si to 1 Ni and 1 Si"}}, "at_the_top": {"bonds_to_the_slab_Å": {"F1–Si(s)": [1.64], "Si2–Ni(s)": [2.15]}, "own_bonds_Å": {"Si2–Cl3": 2.07, "Si2–Cl4": 2.07}, "bader_charge_e": -0.68, "bader_charges_e": {"F1": -0.89, "Si2": 1.64, "Cl3": -0.72, "Cl4": -0.71}, "work_function_eV": {"clean": 5.01, "with_it": 5.13}, "d_band_centre_of_the_bonded_atoms_when_clean_eV": -1.77, "largest_move_of_a_slab_atom_Å": 0.17, "wavenumbers_cm-1": "14i 25 29 102 125 130 164 176 237 509 528 568", "structure_Å": "F1 0.00 0.00 1.56; Si2 -2.81 -0.38 2.18; Cl3 -3.14 -1.88 3.57; Cl4 -2.65 1.32 3.35; Si(s) 0.60 0.24 0.05; Ni(s) -3.04 -0.64 0.06"}}, "run_times": ["a search for a fragment's poses with the learned potential PET-MAD (84 atoms): 477 s on 16 vCPUs (Intel Xeon).", "a search for a step's saddles with the learned potential PET-MAD (84 atoms): 1,744 s on 16 vCPUs (Intel Xeon).", "rev-vdW-DF2 search for a saddle and its ends in our DFT code, with the learned potential PET-MAD choosing the steps (84 atoms): 2,143 s on 16 vCPUs (Intel Xeon).", "rev-vdW-DF2 relaxation of a slab in our DFT code (80 atoms): 40 s on 16 vCPUs (Intel Xeon).", "rev-vdW-DF2 single point on a slab in our DFT code, with a search for lower electronic states, 3 runs (80 to 84 atoms): 25 to 288 s each on 16 vCPUs (AMD EPYC, Intel Xeon).", "r²SCAN+rVV10 single point on a slab in our DFT code, with a search for lower electronic states, 2 runs (80 to 84 atoms): 174 to 243 s each on 16 vCPUs (AMD EPYC, Intel Xeon).", "optB88-vdW single point on a slab in our DFT code, with a search for lower electronic states, 2 runs (80 to 84 atoms): 48 to 89 s each on 16 vCPUs (Intel Xeon).", "RPBE single point on a slab in our DFT code, with a search for lower electronic states, 2 runs (80 to 84 atoms): 28 to 51 s each on 16 vCPUs (AMD EPYC, Intel Xeon).", "searches for saddles and their ends with a learned potential, and not DFT (84 atoms): 20 s on one shared H100.", "rev-vdW-DF2 force constants of an adsorbate by finite differences in our DFT code (84 atoms): 290 s on 16 vCPUs (AMD EPYC)."]}